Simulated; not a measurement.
{"formula": "La2Ni5Cu5", "space_group": "Pmmm", "property": "orbital make-up of the electronic states", "method": {"name": "r²SCAN, with Löwdin's projections of the states", "program": "our DFT code", "known_error": "In our tests on 61 crystals, our DFT code and VASP agreed within 0.05 eV on a centre and 1 point on a share nine times in ten, but another choice of orbitals often changes a share by 10 to 60% of itself, and typically moves a centre by 0.1 eV, or by 0.3 for an early metal's d and 0.7 for a metal's p."}, "notes": ["Our DFT code projects the states on free atoms' orbitals, made orthogonal by Löwdin's method, and our own script averages over energy, so counts and shares are approximate.", "A shell's centre is the mean energy of the middle 80% of its filled states, over all its element's atoms, and its marks are the means around their 10% and 90% points. Its count includes its share of the bonds, so a formally empty shell has one too.", "Energies are from the Fermi level, and states are counted down to −12 eV, or −17 for La 5d. A shell may have gaps between its marks, so its centre is a mean and needn't be a level. Weight in a distant band can pull a mark far out, and the centre too.", "Densities of states are of both spins, and are converged to about 5%, except beside narrow peaks and in dips. Those at the Fermi level are averaged over about 0.1 eV, so beside a steep edge they take in its tail.", "The rest of the states lies in shells that aren't named, such as most elements' outer s, or in no orbital, as between the atoms. Most metals' empty p shells aren't projected on, so their neighbours' counts and shares take in part of that weight.", "The d shell of La is wide enough to take in part of the neighbours' states, so its weight in the filled states and at the Fermi level can be too high.", "The f shell of La is empty in the free atom, so its count is mixed in from other states, and its weight in the filled states and at the Fermi level depends much on the projection."], "structure": {"cell": {"a": 4.036, "b": 5.004, "c": 8.638}, "sites": [["La", "1a", 0, 0, 0], ["La", "1g", 0, 0.5, 0.5], ["Ni", "1d", 0.5, 0, 0.5], ["Ni", "2q", 0, 0, 0.3395], ["Ni", "2r", 0, 0.5, 0.165], ["Cu", "1f", 0.5, 0.5, 0], ["Cu", "4v", 0.5, 0.2491, 0.2515]], "relaxed_in": "r²SCAN", "starting_structure": "a calculated one from the Open Quantum Materials Database"}, "values": {"filled_shells": {"La 5d": {"electrons_per_atom": 2.5, "centre_eV": -2.88, "lower_mark_eV": -5.3, "upper_mark_eV": -0.6}, "La 4f": {"electrons_per_atom": 0.2, "centre_eV": -1.9, "lower_mark_eV": -3.9, "upper_mark_eV": -0.5}, "Ni 3d": {"electrons_per_atom": 8.9, "centre_eV": -1.53, "lower_mark_eV": -3.3, "upper_mark_eV": -0.6}, "Cu 3d": {"electrons_per_atom": 9.7, "centre_eV": -3.17, "lower_mark_eV": -4.1, "upper_mark_eV": -1.7}}, "states_at_the_fermi_level_per_eV_per_atom": 0.38, "mean_states_per_eV_per_atom_in_ranges_from_the_fermi_level": {"−1.5 to 0 eV": 1.78, "−0.3 to 0 eV": 0.55, "0 to 0.3 eV": 0.32, "0 to 1.5 eV": 0.55}, "shares_at_the_fermi_level_percent": {"Ni 3d": 39, "La 5d": 19, "Cu 3d": 9, "La 4f": 2, "the rest": 31}, "states_at_the_fermi_level_per_eV_per_atom_of_its_element": {"La 5d": 0.42, "La 4f": 0.044, "Ni 3d": 0.36, "Cu 3d": 0.084}}, "ground_state": {"method": "r²SCAN", "program": "our DFT code", "energy_above_hull_meV_per_atom": 0, "magnetic_order": "none"}, "notes_on_the_results": {"notes": ["Within 1.5 eV of the Fermi level the density of states, per eV and atom and averaged over about 0.1 eV, is highest (2.79) at −1.15 eV. Within 1.5 eV of the Fermi level it is lowest (0.30) at +0.25 eV."]}, "run_times": {"this_property": ["Our DFT code, r²SCAN single point with density of states (12 atoms, 252 k-points, 1,664-point k-mesh for the density of states): 43 s on 16 vCPUs (AMD EPYC)."]}}